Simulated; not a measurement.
{"formula": "Ba2Eu2Cu2Ti2O11", "space_group": "P4/mmm", "property": "Bader charges", "method": {"name": "r²SCAN+U (U = 3 eV on Cu and 1.4 eV on Ti), with Bader's analysis of the density", "program": "our DFT code", "known_error": "In our tests on over 100 crystals, our DFT code's and VASP's mean charges of an element differed by 0.01 e in the median, and by about 0.3 e at most, in perchlorates, where our DFT code's match a calculation with all the electrons."}, "notes": ["Sites are numbered by element in the order of the structure's list, and are given only where an element's atoms differ by 0.05 e or more.", "A Bader charge is not an oxidation state: in a salt it's usually smaller, and in an alloy it also counts how the atoms share the space.", "Our own script averages the atoms' charges, and gives any maximum of the density on a bond between two like atoms of a non-metal or metalloid to those atoms.", "Electrons between the atoms, as in an electride, count as an atom's unless the density has a maximum there.", "The remaining notes are on the crystal's structure and ground state.", "r²SCAN can make the volume of a compound of divalent Eu 5% too small. It also binds trivalent Eu too weakly, by about 0.6 eV for each Eu atom beyond its usual error, in our test against measurement.", "r²SCAN+U can choose the wrong magnetic order, or give one to a crystal that really has none."], "caution": "The crystal's structure or ground state is in some doubt; see the notes after the results.", "values": {"mean_charges_e": {"Ba": 1.58, "Eu": 2.06, "Cu": 1.11, "Ti": 2.37, "O": -1.3}, "charges_of_unlike_sites_e": {"O1": -1.34, "O2": -1.32, "O3": -1.32, "O4": -1.25}, "mean_basin_volumes_Å3": {"Ba": 21.6, "Eu": 14.7, "Cu": 9.8, "Ti": 6.5, "O": 12.1}}, "structure": {"cell": {"a": 3.901, "c": 15.701}, "sites": [["Ba", "2g", 0, 0, 0.2658], ["Eu", "1a", 0, 0, 0], ["Eu", "1b", 0, 0, 0.5], ["Cu", "2h", 0.5, 0.5, 0.3929], ["Ti", "2h", 0.5, 0.5, 0.1254], ["O", "1c", 0.5, 0.5, 0], ["O", "2h", 0.5, 0.5, 0.2444], ["O", "4i", 0, 0.5, 0.1139], ["O", "4i", 0, 0.5, 0.4063]], "relaxed_in": "r²SCAN+U (U = 3 eV on Cu and 1.4 eV on Ti)", "starting_structure": "a calculated one from the Materials Project"}, "ground_state": {"method": "r²SCAN+U", "program": "our DFT code", "energy_above_hull_meV_per_atom": 8, "magnetic_order": "antiferromagnetic"}, "notes_on_the_results": {"notes": ["The remaining notes are on the crystal's structure and ground state.", "Its Eu has a moment of about 6 μB, which marks it as trivalent, or nearly so. The real trivalent ion has no moment in its ground state, since its orbital moment, which is left out here, cancels its spin. r²SCAN+U also puts its one empty majority-spin 4f level at or just above the Fermi level, which closes any real gap or makes it far too narrow.", "r²SCAN puts europium's filled 4f states too high, which often closes a gap. In that functional the crystal's electrons nearly fill whole bands, so the real one may well be a semiconductor."]}, "run_times": {"this_property": ["Our DFT code, r²SCAN+U single point with Bader charges (38 atoms, 196 k-points, spin-polarised): 8.0 min on 16 vCPUs (AMD EPYC)."]}}